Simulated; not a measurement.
{"stack_from_the_bottom_up": "Ru(0001) | about 12 S atoms per nm² | Ru(0001)", "subject": "The electrical resistance and the adhesion of a join that holds foreign atoms, such as an etch, a precursor or the air leaves, as at the floor of a via in a chip's wiring.", "series": ["Conductors on both sides of about 12 S atoms per nm² (what changes is the conductor)", "S between two crystals of Ru(0001) (what changes is its amount)", "About 12 foreign atoms per nm² between two crystals of Ru(0001) (what changes is their element)"], "method": {"structure": "Plane-wave PAW r²SCAN in our DFT code, at 0 K, with a smooth cutoff centred on 450 eV and no spin–orbit coupling. The slab has 97 atoms and 57 Å², with vacuum beyond it and a dipole correction. Its crystals share one plane lattice, at which each bulk was relaxed along the normal. Each lead's outer planes keep that bulk's spacing, and the upper ones move as one block. The rest was relaxed with 12 k-points in the plane and 0.2 eV of Gaussian smearing, without spin.", "search": "The learned potentials PET-MAD-XS and PET-MAD proposed forms, in 720 relaxations and short anneals. Those varied each crystal's translation and twin, the foreign atoms' places, and the number of each lead's atoms at its face (by whole formula units), which come from or go to its bulk. 4 of 4 independent searches ended within 0.01 J/m² of PET-MAD's lowest. r²SCAN relaxed 14 forms, and the lowest that kept both leads' crystals whole is given. The faces, their orientation and the repeat were chosen, and the foreign atoms were kept at the join and from forming a gas's molecules, so their loss wasn't tried.", "resistance": "Landauer transmission at zero bias between two semi-infinite perfect crystals, from plane-wave PAW DFT in our DFT code, in r²SCAN, PBEsol and LAK (the meta-GGA of Lebeda, Aschebrock and Kümmel), all on one structure. The junction's potential comes from a slab of 196 atoms, with about 15 Å or more of each crystal, k-points that span 38 Å or more, a Gaussian smearing of 0.1 eV and no search for lower electronic states. Each crystal's potential comes from a bulk run of its own. The plane waves fade out smoothly around 450 eV in r²SCAN, 360 eV in PBEsol and 570 eV in LAK. The conductance per area, G, is averaged over the electrons' energies at 300 K, with the atoms at rest, and is summed over 100 inequivalent k-points in r²SCAN, on a fixed mesh of 14×14. With G₁ and G₂ the perfect crystals' ballistic conductances, the specific resistance is 1/G − (1/G₁ + 1/G₂)/2, a formula that takes the arriving electrons' directions to be randomised. 1 fΩ m² is 10⁻¹⁵ Ω m².", "adhesion": "The work of separation is the least that was found for a cut at the join, with the foreign atoms free to take any place on either face, so a fast crack may need more. The leads' atoms only relax after each such move, though that can rebuild a face. None comes from or goes to the bulk on parting, so the faces keep any vacancies of the join. The potentials relaxed 1,002 partings, and r²SCAN their best 4. Those came from two independent searches, whose works agreed within 0.01 J/m². They tried other places for the foreign atoms only in cuts that ran among them or within about a plane of the nearest, though then from any depth, and only relaxed the other cuts. Each half keeps the stack's plane lattice, and was shaken and relaxed by r²SCAN, with no other search for reconstructions. The energies are single points with 28 k-points and 0.15 eV of smearing, extrapolated to none, each with a search for lower electronic states, which tries other magnetic orders in r²SCAN only. PBEsol and RPBE use r²SCAN's structures, scaled evenly to their own mean volume of the two leads."}, "checks_and_errors": {"resistance": "This method missed its lab check. On sharp joins of 27 pairs of elemental metals, the main method differed from the resistances measured in cold, mostly sputtered multilayers by a factor of 1.8 on average, with 16 too high, and several off by over threefold. A magnet counted by a quarter of the sum of its two spins' resistances. Without the 4 pairs that mix most in those samples the mean factor was 1.6. Where two pairs' measurements differ by over 75%, it ordered them rightly 83% of the time. Through a layer of h-BN it was many orders of magnitude under the one measurement, whose transferred sheet may not have been in clean contact. We found no usable measurement for a conducting liner, a residue or a compound's join. As a second code, SIESTA with TBtrans repeated 88 of our smaller junctions in PBEsol, on the same structures and by the same formula. Of those, 53 had a liner or residue, and 81 were drawn at random. It gave no result on 2 more. It hadn't finished 2 more. Our DFT code's whole resistance differed from SIESTA's by a median 1.9%, and by at most 17%.", "adhesion": "Works of adhesion missed our lab check, on 12 similar pairs, nearly all with Cu. Clean cells at 0 K differed from the measurements, most of which were made hot, by 99% of their size on average (10 too high).", "our_tests_of_these_stacks": "In 12 stacks, longer leads with refined k-points moved the resistance by under 4%, but by 9% through graphene. In eight, denser k-points moved the work by under 1%. The structure is far less sure. Nearly tied forms have differed twofold in resistance. In ten such joins a repeat of 1.6 to 2 times the area, with nearly the same amount, changed the resistance by a median 11% and by up to 33%. It changed the work by a median 11% and by up to 43%, except that the weakest join's doubled. Those changes include any misses of the searches. In 12 drawn at random, a search of twice the effort from another seed ended over 0.01 J/m² lower twice and higher twice, by up to 0.09 J/m² (about 4% of a typical work). ", "limits": "A join with foreign atoms is in the lowest form that was found with the conductors' faces free to rearrange, and not as a process would leave it. Leads of one conductor are aligned or twinned, so their clean join has no ordinary grain boundary and little or no resistance, whereas two conductors' has its own. The repeat is too small for wide islands. Semilocal functionals can make an oxide or a halide conduct too well."}, "layers_in_r²SCAN": {"lower Ru": {"crystal": "hcp", "surface_cells": 9, "principal_strains_in_the_plane_percent": [0.0, 0.0], "strain_along_the_normal_percent": 0.0}, "S": {"atoms": {"S": 7}, "atoms_per_nm2": 12.3, "range_of_their_heights_A": 0.68}, "upper Ru": {"crystal": "hcp", "surface_cells": 9, "principal_strains_in_the_plane_percent": [0.0, 0.0], "strain_along_the_normal_percent": 0.0, "least_angle_between_its_closest_rows_and_those_of_the_crystal_below_deg": 0}, "the_conductor's_atoms_at_the_join_beyond_two_perfect_faces": 0}, "resistance": {"by_method": {"r²SCAN": {"specific_resistance_fOhm_m2": 0.864, "conductance_per_fOhm_m2": 0.6883, "perfect_crystal's_ballistic_conductance_per_fOhm_m2": 1.7, "percent_of_channels_reflected": 59.4, "change_in_the_resistance_on_every_other_k_point_percent": 2.0}, "PBEsol": {"specific_resistance_fOhm_m2": 0.837, "conductance_per_fOhm_m2": 0.6999, "perfect_crystal's_ballistic_conductance_per_fOhm_m2": 1.69, "percent_of_channels_reflected": 58.6, "change_in_the_resistance_on_every_other_k_point_percent": 2.3}, "LAK": {"specific_resistance_fOhm_m2": 0.897, "conductance_per_fOhm_m2": 0.6746, "perfect_crystal's_ballistic_conductance_per_fOhm_m2": 1.71, "percent_of_channels_reflected": 60.5, "change_in_the_resistance_on_every_other_k_point_percent": 1.2}}, "range_across_methods_as_percent_of_their_mean": 6.9, "what_it_adds_to_a_via_of_10_by_10_nm_in_r²SCAN_ohm": 8.64}, "adhesion": {"the weakest cut": {"work_of_separation_J_m2": {"r²SCAN": 0.56, "PBEsol": 0.99, "RPBE": -0.02}, "S_atoms_on_each_half": {"lower": 3, "upper": 4}, "outer_layers_of_each_relaxed_half_ending_at_its_face": {"lower": "9 Ru / 9 Ru / 3 S", "upper": "9 Ru / 9 Ru / 4 S"}, "work_functions_of_the_parted_faces_in_r²SCAN_eV": {"lower half": 5.39, "upper half": 5.28}}}, "other_low_forms": [{"r²SCAN_energy_over_the_given_form_J_m2": 0.15, "r²SCAN_specific_resistance_fOhm_m2": 1.19}, {"r²SCAN_energy_over_the_given_form_J_m2": 0.15, "r²SCAN_specific_resistance_fOhm_m2": 1.19}], "with_copper_for_comparison": {"Cu(111) | about 12 S atoms per nm² | Cu(111)": {"specific_resistance_fOhm_m2": {"r²SCAN": 4.55, "PBEsol": 3.68, "LAK": 5.47}, "work_of_separation_J_m2": {"r²SCAN": 0.66, "PBEsol": 0.71, "RPBE": 0.22}, "notes": ["On parting, 2 Cu of the leads moved by over 1 Å (up to 2.3), and the work includes whatever that rebuilding gains."]}}, "bonds_and_charges_in_r²SCAN": {"S": {"its_atoms": {"S": {"atoms": 7, "mean_bader_charge_e": -0.45}}, "their_neighbours": {"S-S": {"shortest_A": 2.88}, "S-Ru": {"shortest_A": 2.24, "within_3.0_A": {"for_each_atom": 4.3, "mean_A": 2.32}}}, "the_leads'_atoms_that_it_touches_beyond_that_range": {"Ru": {"atoms": 18, "mean_bader_charge_e": 0.17}}}, "the leads' deeper relaxed planes": {"lower Ru": {"Ru": {"atoms": 18, "mean_bader_charge_e": 0.0}}, "upper Ru": {"Ru": {"atoms": 18, "mean_bader_charge_e": 0.0}}}, "net_bader_charge_e_per_nm2": {"S": -5.5}}, "notes": ["From the bottom up, the repeat's layers of atoms around the S are 9 Ru / 9 Ru / 7 S (over 0.7 Å) / 9 Ru / 9 Ru, with 2.1, 2.0, 2.0 and 2.1 Å between their mean heights. One plane there is crossed by no bond of under 3.04 Å between the leads' atoms.", "A small or negative work, as in RPBE, is unsure, since these methods have no long-range dispersion and only r²SCAN relaxed the gap. A negative one can mean that the rearranged halves lie lower, or that the faces repel at that gap in that method."], "structure": {"about": "The relaxed slab. Its first 18 atoms and its next 18 are perfect crystal, which the lower and the upper lead continue.", "cell_A": [[8.1127, 0.0, 0.0], [-4.0563, 7.0258, 0.0], [0.0, 0.0, 35.0]], "atoms_A": [["Ru", 0.0, 0.0, 8.631], ["Ru", -1.352, 2.342, 8.631], ["Ru", -2.704, 4.684, 8.631], ["Ru", 2.704, 0.0, 8.631], ["Ru", 1.352, 2.342, 8.631], ["Ru", 0.0, 4.684, 8.631], ["Ru", 5.408, 0.0, 8.631], ["Ru", 4.056, 2.342, 8.631], ["Ru", 2.704, 4.684, 8.631], ["Ru", -2.704, 6.245, 6.5], ["Ru", 0.0, 1.561, 6.5], ["Ru", -1.352, 3.903, 6.5], ["Ru", 0.0, 6.245, 6.5], ["Ru", 2.704, 1.561, 6.5], ["Ru", 1.352, 3.903, 6.5], ["Ru", 2.704, 6.245, 6.5], ["Ru", 5.408, 1.561, 6.5], ["Ru", 4.056, 3.903, 6.5], ["Ru", 2.704, 1.561, 25.328], ["Ru", 1.352, 3.903, 25.328], ["Ru", 0.0, 6.245, 25.328], ["Ru", 5.408, 1.561, 25.328], ["Ru", 4.056, 3.903, 25.328], ["Ru", 2.704, 6.245, 25.328], ["Ru", 0.0, 1.561, 25.328], ["Ru", -1.353, 3.903, 25.328], ["Ru", -2.705, 6.245, 25.328], ["Ru", 1.352, 2.342, 27.459], ["Ru", 0.0, 4.684, 27.459], ["Ru", 2.704, 0.0, 27.459], ["Ru", 4.056, 2.342, 27.459], ["Ru", 2.704, 4.684, 27.459], ["Ru", 5.408, 0.0, 27.459], ["Ru", -1.353, 2.342, 27.459], ["Ru", -2.705, 4.684, 27.459], ["Ru", 0.0, 0.0, 27.459], ["Ru", -2.76, 6.212, 15.001], ["Ru", 0.0, 1.591, 15.007], ["Ru", -1.325, 3.887, 15.007], ["Ru", 0.0, 6.198, 15.031], ["Ru", 2.663, 1.583, 15.031], ["Ru", 1.325, 3.887, 15.007], ["Ru", 2.759, 6.212, 15.001], ["Ru", 5.45, 1.583, 15.031], ["Ru", 4.056, 3.966, 14.999], ["Ru", 0.0, 0.009, 12.892], ["Ru", -1.355, 2.341, 12.903], ["Ru", -2.697, 4.679, 12.892], ["Ru", 2.704, 0.001, 12.896], ["Ru", 1.354, 2.341, 12.903], ["Ru", 0.0, 4.686, 12.903], ["Ru", 5.408, 0.001, 12.896], ["Ru", 4.056, 2.339, 12.897], ["Ru", 2.697, 4.679, 12.892], ["Ru", -2.704, 6.245, 10.773], ["Ru", 0.0, 1.563, 10.738], ["Ru", -1.351, 3.901, 10.738], ["Ru", 0.0, 6.241, 10.74], ["Ru", 2.701, 1.562, 10.739], ["Ru", 1.35, 3.901, 10.738], ["Ru", 2.703, 6.245, 10.773], ["Ru", 5.411, 1.562, 10.739], ["Ru", 4.056, 3.902, 10.774], ["Ru", 1.393, 2.32, 18.928], ["Ru", 0.0, 4.731, 18.928], ["Ru", 2.731, 0.017, 18.952], ["Ru", 4.056, 2.313, 18.952], ["Ru", 2.759, 4.717, 18.958], ["Ru", 5.381, 0.017, 18.952], ["Ru", 6.719, 2.32, 18.928], ["Ru", 5.353, 4.717, 18.958], ["Ru", 4.056, 6.964, 18.96], ["Ru", 2.701, 1.562, 21.056], ["Ru", 1.351, 3.903, 21.063], ["Ru", 0.0, 6.243, 21.056], ["Ru", 5.41, 1.562, 21.056], ["Ru", 4.056, 3.895, 21.068], ["Ru", 2.696, 6.25, 21.068], ["Ru", 0.0, 1.564, 21.063], ["Ru", -1.352, 3.903, 21.063], ["Ru", -2.697, 6.25, 21.068], ["Ru", 1.355, 2.341, 23.22], ["Ru", 0.0, 4.688, 23.219], ["Ru", 2.705, 0.002, 23.221], ["Ru", 4.056, 2.34, 23.221], ["Ru", 2.703, 4.685, 23.186], ["Ru", 5.406, 0.002, 23.221], ["Ru", -1.356, 2.341, 23.22], ["Ru", -2.704, 4.685, 23.186], ["Ru", 0.0, 0.001, 23.185], ["S", -1.44, 3.954, 17.32], ["S", -1.44, 6.975, 16.639], ["S", 4.056, 5.465, 16.98], ["S", 1.44, 6.975, 16.639], ["S", 4.056, 2.443, 16.638], ["S", 0.0, 1.46, 17.321], ["S", 1.44, 3.954, 17.32]]}, "run_times": ["r²SCAN relaxation of a bulk crystal, in our DFT code (2 atoms): 7 s on 8 vCPUs (AMD EPYC).", "r²SCAN relaxation of the bulk crystals on their common plane lattice, in our DFT code (2 atoms): 11 s on 8 vCPUs (AMD EPYC).", "search for the stack's forms with the learned potentials PET-MAD-XS and PET-MAD, 4 runs (97 atoms): 1,076 to 1,400 s each on 16 vCPUs (AMD EPYC).", "r²SCAN relaxation of the stack, in our DFT code, 14 runs (95 to 98 atoms): 273 to 760 s each on 16 vCPUs (AMD EPYC, Intel Xeon).", "r²SCAN single point of a strained bulk crystal, in our DFT code (2 atoms): 19 s on 8 vCPUs (AMD EPYC).", "r²SCAN single point, in our DFT code, 5 runs (48 to 97 atoms): 382 to 3,053 s each on 16 vCPUs (AMD EPYC, Intel Xeon).", "search for the weakest cut with the learned potentials PET-MAD-XS and PET-MAD, 2 runs (97 atoms): 272 to 287 s each on 16 vCPUs (AMD EPYC).", "r²SCAN relaxation of one of the parted halves, in our DFT code, 8 runs (48 to 49 atoms): 46 to 159 s each on 16 vCPUs (AMD EPYC, Intel Xeon).", "PBEsol relaxation of a bulk crystal, in our DFT code (2 atoms): 10 s on 8 vCPUs (AMD EPYC).", "PBEsol single point, in our DFT code, 3 runs (48 to 97 atoms): 178 to 1,162 s each on 16 vCPUs (AMD EPYC, AMD EPYC 9755, Intel Xeon).", "RPBE relaxation of a bulk crystal, in our DFT code (2 atoms): 7 s on 8 vCPUs (AMD EPYC).", "RPBE single point, in our DFT code, 3 runs (48 to 97 atoms): 233 to 671 s each on 16 vCPUs (AMD EPYC, Intel Xeon).", "r²SCAN transmission in our DFT code, 3 runs (196 atoms): 1,155 to 2,607 s each on 32 vCPUs (AMD EPYC, Intel Xeon).", "PBEsol transmission in our DFT code (196 atoms): 2,535 s on 32 vCPUs (Intel Xeon).", "LAK transmission in our DFT code (196 atoms): 4,099 s on 32 vCPUs (Intel Xeon)."]}